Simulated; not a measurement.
{"formula": "MgPtZn2", "space_group": "Fm-3m", "property": "optical response and colour of a metal", "method": {"name": "r²SCAN", "program": "dft", "known_error": "In our tests on 21 metals, its reflectance near 633 nm missed the measured one by 4 percentage points in the median, but by 19 to 28 in copper, TiN and AuAl₂, and in an earlier test by 38 in VN."}, "notes": ["The spectrum is that of independent particles, without local fields or spin–orbit coupling. The free electrons' damping isn't calculated, but taken as 0.1 eV. The transitions between bands are smeared by 0.1 eV, and their lifetimes, which would smooth peaks and dips, are left out.", "A reflectance is a flat surface's at normal incidence, and the colour is that of its mirror reflection in daylight. They and ε are means over polarisations. The film is free-standing and has that mean ε, and the sunlight is AM1.5G. The sphere is far smaller than the wavelength, and a value for a range is a mean over photon energy. The dip is the lowest clear local minimum from 390 to 750 nm, and its place is only rough.", "The lowest plasmon is taken as the first energy at which ε₁ rises through zero with an ε₂ under 2, or under 5 if that zero is sharp. The strongest peak of energy loss can lie far higher."], "caution": "The crystal's structure or ground state is in some doubt; see the notes after the results.", "values": {"unscreened_plasma_energy_of_free_electrons_eV": 8.29, "lowest_plasmon_eV": 2.47, "interband_onset_eV": null, "width_of_clear_window_above_plasmon_eV": 0.0, "reflectance_percent": {"450 nm": 32, "550 nm": 71, "633 nm": 88, "650 nm": 89}, "permittivity_at_633_nm": {"ε1": -12, "ε2": 2.9}, "dip_in_reflectance": {"wavelength_nm": 490, "reflectance_percent": 22}, "interband_ε2": {"0.5 eV": 33, "0.75 eV": 30, "1 eV": 14, "1.25 eV": 6.4, "1.5 eV": 3.8, "2 eV": 1.9, "3 eV": 11, "5 eV": 5.1}, "plasmonic_quality_−ε1/ε2_at_633_nm": 4.0, "colour_CIELAB": {"L*": 85, "a*": 13, "b*": 39, "C*": 41}, "sunlight_absorbed_by_an_opaque_piece_percent": 23, "daylight_through_a_10_nm_film_percent": 67, "absorption_of_a_small_sphere_in_water_um2_per_um3": {"400 to 700 nm": 30, "700 to 1350 nm": 1.3}, "mean_interband_ε2_from_800_to_2500_nm": 17}, "structure": {"cell": {"a": 6.185}, "sites": [["Mg", "4a", 0, 0, 0], ["Pt", "4b", 0.5, 0.5, 0.5], ["Zn", "8c", 0.25, 0.25, 0.25]], "relaxed_in": "r²SCAN", "starting_structure": "a calculated one from the Materials Project"}, "ground_state": {"method": "r²SCAN", "program": "dft", "energy_above_hull_meV_per_atom": 57, "magnetic_order": "none"}, "notes_on_the_results": {"notes": ["With the transitions between bands, the lowest plasmon lies at 2.47 eV, where the mean ε₁ rises through zero and ε₂, with the free electrons' part, is 3.2. With such a loss a zero counts only if its width is under a fifth of its energy, and this one's width is 0.31 eV.", "Up to 8 eV, the mean ε₂ of the transitions between bands has local peaks of 38 at 0.6 eV, 13 at 3.4 eV and 9.6 at 6.9 eV. It is already over 1 at 0.3 eV, the lowest energy that is looked at, so no onset is given. It is over 1 at the plasmon, so no clear window, in which it would stay under 1, opens there.", "Between 0.5 and 5 eV, a small sphere of it in water absorbs with its most prominent peak at 2.30 eV, where its cross-section for each volume is 103 μm² per μm³ and ε is −3.7 + 2.4i. The sphere's plasmon needs ε₁ near −3.5 and a small ε₂.", "The remaining notes are on the crystal's structure and ground state.", "Another structure of this formula, one from OQMD in space group I4/mmm, lies 53 meV per atom below the crystal."]}, "run_times": {"this_property": ["r²SCAN single point with independent-particle optics (4 atoms, 1,024 k-points, 51 bands, k·p interpolation between the k-points): 15 s on 4 vCPUs (AMD EPYC)."]}}